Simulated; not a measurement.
{"formula": "SrYAuTe3", "space_group": "Pnma", "property": "Mössbauer parameters", "of": {"nucleus": "197Au"}, "method": {"name": "r²SCAN+rVV10", "program": "dft", "known_error": "Those of linear gold(I) were 11 to 38% too small, and those of square-planar gold(III) up to 1.9 mm/s off, most of all where the measured one is near zero."}, "notes": ["Spin–orbit coupling is left out, which can move the gradients at and beside Au and Te. In our tests it moved some heavy elements' by next to nothing, and Bi's in Bi₂Se₃ by over half.", "The remaining notes are on the crystal's structure and ground state.", "Without spin–orbit coupling, a narrow gap in r²SCAN+rVV10 of a compound of Sb, Te, Hg or Tl can be too wide as well as too narrow.", "With spin–orbit coupling a gap in r²SCAN+rVV10 is usually too narrow, so it needn't be nearer the real one than the gap without."], "caution": "The crystal's structure or ground state is in some doubt; see the notes after the results.", "values": {"sites": {"Au": {"isomer_shift_mm_per_s": null, "quadrupole_splitting_mm_per_s": -0.78, "Vzz_1e21_V_per_m2": -7.24, "asymmetry": 0.25, "Vzz_axis": "towards a neighbouring Te"}}}, "structure": {"cell": {"a": 11.435, "b": 4.348, "c": 14.597}, "sites": [["Sr", "4c", 0.2235, 0.25, 0.013], ["Y", "4c", 0.4701, 0.25, 0.2454], ["Au", "4c", 0.2519, 0.25, 0.7191], ["Te", "4c", 0.0736, 0.25, 0.5984], ["Te", "4c", 0.2238, 0.25, 0.3382], ["Te", "4c", 0.4614, 0.25, 0.6133]], "relaxed_in": "r²SCAN+rVV10", "starting_structure": "a calculated one from the Open Quantum Materials Database"}, "ground_state": {"method": "r²SCAN+rVV10", "program": "dft", "energy_above_hull_meV_per_atom": 11, "magnetic_order": "none"}, "notes_on_the_results": {"notes": ["The parameters are for atoms at rest. Velocities are for the γ ray of 77.3 keV. The splitting has the sign of eQVzz, for the ground level's tabulated quadrupole moment Q of +547 mb (Stone, IAEA, INDC(NDS)-0833, 2021).", "At Au the isomer shift comes out as −0.22 mm/s.", "By Löwdin's projections in the DFT code, Au's d orbitals hold 9.75 electrons, and dxy + dx²−y² − (dxz + dyz)/2 − dz² is +0.03, with z along the axis of Vzz. These counts move charge from anions to cations, so they compare only between sites with like neighbours, and to about 0.03 electron. A positive imbalance makes Vzz more positive, but uneven p orbitals, which aren't counted, often outweigh it.", "The isomer shift is against a source in Pt, from the density at the nucleus by a straight line that is fitted to the measured shifts of 12 sites. It misses those by nearly a fifth of their range, so the shift isn't given as a value.", "The remaining notes are on the crystal's structure and ground state.", "The ground state's band edges weren't searched for again with spin–orbit coupling, so its gap with that may be too wide."]}, "run_times": {"this_property": ["r²SCAN+rVV10 single point with electric field gradients (24 atoms, 60 k-points): 4.2 min on 4 vCPUs (Intel Xeon).", "r²SCAN+rVV10 single point (24 atoms, 60 k-points): 63 s on 16 vCPUs (Intel Xeon).", "Together these used 34 vCPU-minutes."]}}